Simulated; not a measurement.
{"formula": "Nb2Ru3Sn2", "space_group": "R3m", "property": "Raman spectrum", "method": {"name": "harmonic modes at Γ, from force constants, Born charges and Raman tensors by perturbation theory in r²SCAN, with Placzek's formula for a powder's areas at 532 nm and 300 K, off resonance", "program": "The DFT code, with our own scripts for the modes, their symmetries and their areas", "known_error": "In our tests on 40 insulators, half of 110 measured Raman lines were met within 1.4%, and nine in ten within 7%."}, "notes": ["Strongest means of largest area. Widths aren't calculated, and a narrow line may stand taller.", "Stability away from Γ wasn't calculated.", "The values leave out spin–orbit coupling.", "The remaining notes are on the crystal's structure and ground state.", "In an intermetallic compound, boride, carbide or silicide of a transition metal, the gap in r²SCAN can be too wide as well as too narrow."], "caution": "Some of these results are doubtful; see the notes after them.", "values": {"lines_allowed_by_symmetry": 12, "strongest_line_cm-1": null, "strongest_line_percent_of_area": null, "strongest_line_efficiency_1e-9_per_cm_per_sr": null, "total_efficiency_1e-9_per_cm_per_sr": null, "lines": [{"frequency_cm-1": 117, "symmetry": "E", "area_percent_of_strongest": null, "kinetic_energy_and_motion": "Sn 56%, Ru 36%"}, {"frequency_cm-1": 152, "symmetry": "E", "area_percent_of_strongest": null, "kinetic_energy_and_motion": "Nb 54%, Ru 27%, Sn 18%"}, {"frequency_cm-1": 154, "symmetry": "A1", "area_percent_of_strongest": null, "kinetic_energy_and_motion": "Sn 80%"}, {"frequency_cm-1": 176, "symmetry": "A1", "area_percent_of_strongest": null, "kinetic_energy_and_motion": "Ru 55%, Nb 36%"}, {"frequency_cm-1": 178, "symmetry": "E", "area_percent_of_strongest": null, "kinetic_energy_and_motion": "Nb 69%, Sn 24%"}, {"frequency_cm-1": 189, "symmetry": "E", "area_percent_of_strongest": null, "kinetic_energy_and_motion": "Ru 46%, Nb 41%"}, {"frequency_cm-1": 198, "symmetry": "A1", "area_percent_of_strongest": null, "kinetic_energy_and_motion": "Sn 49%, Nb 28%, Ru 23%"}, {"frequency_cm-1": 212, "symmetry": "E", "area_percent_of_strongest": null, "kinetic_energy_and_motion": "Ru 94%"}, {"frequency_cm-1": 212, "symmetry": "A1", "area_percent_of_strongest": null, "kinetic_energy_and_motion": "Nb 65%, Sn 18%, Ru 17%"}, {"frequency_cm-1": 227, "symmetry": "A1", "area_percent_of_strongest": null, "kinetic_energy_and_motion": "Ru 82%"}, {"frequency_cm-1": 233, "symmetry": "E", "area_percent_of_strongest": null, "kinetic_energy_and_motion": "Sn 52%, Ru 48%"}, {"frequency_cm-1": 236, "symmetry": "A1", "area_percent_of_strongest": null, "kinetic_energy_and_motion": "Ru 75%, Nb 18%"}], "optical_modes_by_where_symmetry_allows_them": {"Raman and infrared": "6A1 + 6E"}, "mean_electronic_permittivity": 28.25}, "structure": {"cell": {"a": 4.44, "c": 21.544}, "sites": [["Nb", "3a", 0, 0, 0], ["Nb", "3a", 0, 0, 0.4931], ["Ru", "3a", 0, 0, 0.1235], ["Ru", "3a", 0, 0, 0.6191], ["Ru", "3a", 0, 0, 0.8717], ["Sn", "3a", 0, 0, 0.2535], ["Sn", "3a", 0, 0, 0.7425]], "relaxed_in": "r²SCAN", "starting_structure": "a calculated one from the Open Quantum Materials Database"}, "ground_state": {"method": "r²SCAN", "program": "dft", "energy_above_hull_meV_per_atom": 0, "magnetic_order": "none"}, "notes_on_the_results": {"notes": ["In r²SCAN the crystal has almost no gap, so any laser would be in resonance. So the lines' areas are unsettled, and nothing that rests on them counts as a value.", "By the unsettled areas, the line of largest area, at 117 cm⁻¹ and of symmetry E, has an efficiency of 7936 × 10⁻⁹ per cm and steradian, and 16% of the area of all the transverse lines. Together, they have 48795 × 10⁻⁹ per cm and steradian.", "The line at 227 cm⁻¹ is 85% as strong as the strongest, so a small error could make them change places.", "For the three strongest lines by the unsettled areas, the sites with at least 15% of the kinetic energy are: Sn2 (32%), Ru2 (24%) and Sn1 (24%) in the E line at 117 cm⁻¹; Ru3 (42%) and Ru1 (26%) in the A1 line at 227 cm⁻¹; Nb1 (36%), Nb2 (33%) and Sn2 (21%) in the E line at 178 cm⁻¹. An element's sites are numbered in the structure's order.", "With a least direct gap of only 0.92 eV in r²SCAN, the Raman strengths are rough, and in our test a gap of 1.2 eV gave ZnO the wrong strongest line. They grow fast as a gap narrows, so any error in the gap shows in them, and a laser of 2.33 eV that is near the real gap, or above it, gives other strengths, by resonance.", "Polar modes are given at their transverse frequencies, with only the Raman area that is scattered within about 15 cm⁻¹ of those. Their longitudinal and oblique waves scatter at other frequencies, up to 283 cm⁻¹, and are left out of the lines, the total and the shares."]}, "run_times": {"this_property": ["r²SCAN DFPT Γ-point phonons, permittivity and Born charges with their ground state (7 atoms, 196 k-points, further k-points of its own for the field's response): 34 s on 16 vCPUs (AMD EPYC).", "r²SCAN DFPT Raman tensors and χ⁽²⁾ with their ground state (7 atoms, 5×5×5 k-mesh, 11×11×11 k-mesh for the density and further k-points of its own for the field's response): 2.3 min on 16 vCPUs (AMD EPYC).", "Together these used 46 vCPU-minutes."]}}